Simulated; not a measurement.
{"formula": "HfTi2Al3", "space_group": "Cmmm", "property": "orbital make-up of the electronic states", "method": {"name": "r²SCAN, with Löwdin's projections of the states", "program": "our DFT code", "known_error": "In our tests on 61 crystals, our DFT code and VASP agreed within 0.05 eV on a centre and 1 point on a share nine times in ten, but another choice of orbitals often changes a share by 10 to 60% of itself, and typically moves a centre by 0.1 eV, or by 0.3 for an early metal's d and 0.7 for a metal's p."}, "notes": ["Our DFT code projects the states on free atoms' orbitals, made orthogonal by Löwdin's method, and our own script averages over energy, so counts and shares are approximate.", "A shell's centre is the mean energy of the middle 80% of its filled states, over all its element's atoms, and its marks are the means around their 10% and 90% points. Its count includes its share of the bonds, so a formally empty shell has one too.", "Energies are from the Fermi level, and states are counted down to −17 eV. A shell may have gaps between its marks, so its centre is a mean and needn't be a level. Weight in a distant band can pull a mark far out, and the centre too.", "Densities of states are of both spins, and are converged to about 5%, except beside narrow peaks and in dips. Those at the Fermi level are averaged over about 0.1 eV, so beside a steep edge they take in its tail.", "The rest of the states lies in shells that aren't named, such as most elements' outer s, or in no orbital, as between the atoms. Most metals' empty p shells aren't projected on, so their neighbours' counts and shares take in part of that weight.", "These states are calculated without spin–orbit coupling, which would split Hf 5d."], "caution": "The crystal's structure or ground state is in some doubt; see the notes after the results.", "structure": {"cell": {"a": 4.064, "b": 12.174, "c": 4.116}, "sites": [["Hf", "2a", 0, 0, 0], ["Ti", "4i", 0, 0.3281, 0], ["Al", "2c", 0.5, 0, 0.5], ["Al", "4j", 0, 0.1689, 0.5]], "relaxed_in": "r²SCAN", "starting_structure": "a calculated one from the Alexandria database"}, "values": {"filled_shells": {"Hf 5d": {"electrons_per_atom": 3.4, "centre_eV": -1.99, "lower_mark_eV": -5.1, "upper_mark_eV": -0.3}, "Ti 3d": {"electrons_per_atom": 2.9, "centre_eV": -1.53, "lower_mark_eV": -4.0, "upper_mark_eV": -0.3}, "Al 3p": {"electrons_per_atom": 2.4, "centre_eV": -3.04, "lower_mark_eV": -6.6, "upper_mark_eV": -0.9}}, "states_at_the_fermi_level_per_eV_per_atom": 0.61, "mean_states_per_eV_per_atom_in_ranges_from_the_fermi_level": {"−1.5 to 0 eV": 0.67, "−0.3 to 0 eV": 0.69, "0 to 0.3 eV": 0.73, "0 to 1.5 eV": 0.71}, "shares_at_the_fermi_level_percent": {"Ti 3d": 57, "Hf 5d": 21, "Al 3p": 14, "the rest": 8}, "states_at_the_fermi_level_per_eV_per_atom_of_its_element": {"Hf 5d": 0.78, "Ti 3d": 1.04, "Al 3p": 0.17}}, "ground_state": {"method": "r²SCAN", "program": "our DFT code", "energy_above_hull_meV_per_atom": 38, "magnetic_order": "antiferromagnetic"}, "notes_on_the_results": {"notes": ["Within 1.5 eV of the Fermi level the density of states, per eV and atom and averaged over about 0.1 eV, is highest (0.87) at the upper end of that range. Within 1.5 eV of the Fermi level it is lowest (0.53) at +0.70 eV.", "The remaining notes are on the crystal's structure and ground state.", "DFT often gives a metal weak moments that the real one lacks, so this one's may not be real."]}, "run_times": {"this_property": ["Our DFT code, r²SCAN single point with density of states (12 atoms, 243 k-points, 1,536-point k-mesh for the density of states, spin-polarised): 36 s on 16 vCPUs (AMD EPYC)."]}}